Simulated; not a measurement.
{"defect": "interstitial Ga", "place": "3.5 Å into the amorphous HfO₂ from interface 1, amorphous In₃GaZn₂O₈ under amorphous HfO₂", "stack": "amorphous HfO₂ on amorphous In₃GaZn₂O₈", "series": ["interstitial Ga in a stack of amorphous HfO₂ on amorphous In₃GaZn₂O₈, by its depth at interface 2, amorphous In₃GaZn₂O₈ over amorphous HfO₂"], "model": "The clean cell has 260 atoms and is 11.0 × 11.0 Å in the plane. It repeats 14 Å of amorphous In₃GaZn₂O₈ and 12 Å of amorphous HfO₂, with no vacuum. The periodic stack has 14 Å of amorphous In₃GaZn₂O₈ and 12 Å of amorphous HfO₂, with two abrupt interfaces and no hydrogen. Both glasses were melted and quenched together, with walls to keep their cations from mixing, on the learned potential NEP89, and then annealed on the learned potential PET-MAD, while a restraint kept the layers from polarising along the normal. This one was chosen from 8 that r²SCAN relaxed, by their energies, gaps, built-in fields and odd coordinations. It was quenched as InGaZnO₄, and In then replaced half of the Ga, evenly in depth and on the sites with more neighbours. r²SCAN aged it by keeping whichever of 812 local disturbances lowered it, and relaxed its atoms and its period at a fixed area. The glass rearranged on that replacement, with atoms moving by up to 2.3 Å, so a site may have other neighbours than in the InGaZnO₄ stack. The disorder of so small a cell leaves a built-in field of about 0.4 V/nm in the amorphous In₃GaZn₂O₈, in r²SCAN. It is one model of many possible local structures.", "method": "Plane-wave PAW DFT in our DFT code, with waves that fade out about a cutoff of 510 eV and end at 561, the one k-point (¼, ¼, ¼) and 0.01 eV of Gaussian smearing. The meta-GGA r²SCAN and the screened hybrid HSE06 each relaxed all the atoms, at a fixed lattice. The learned potential PET-MAD, which knows no charge, relaxed 80 starts near this site and proposed 12 forms. Rough neutral single points, and then the relaxed states' orbitals, suggested which charges could be stable with the Fermi level between about -0.7 and 3.3 eV on HSE06's scale below. No charge past ±4 was tried, nor past ±2 in a cell that differs from the clean one only by an O atom or an added H. r²SCAN relaxed the likeliest forms, and some that were built by rule, with the charge +3, +2, +1 or 0. In each charge that it held, it also relaxed any new form among the lowest two that another learned potential found from those forms and 32 or more distortions. That search had two rounds, whose starts and forms are counted together, repeats included. The second had more and other distortions, and handed up to twice as many forms to r²SCAN. HSE06 relaxed the lowest of them and further starts, with the charge +3, +2 or +1. Each charge's lowest state was then solved again, in every functional, with a free spin and a search for lower electronic states. A charge counts only if it stays at the defect. Its periodic images are removed by this study's own solution of Komsa and Pasquarello's model, with a Gaussian charge and a fitted dipole between layers of calculated permittivity, lined up at the far atoms. As a check, HSE06 relaxed each state again in a cell of twice the area, without that search. A layer's band edges are calculated apart, in the same functional on a k-mesh, and lined up by the potential at its inner atoms. They are the bulk material's, and lack a thin layer's confinement, though a monolayer's are those of the lone sheet. A crystal's have r²SCAN's shift from spin–orbit coupling, which nothing else has, and a glass's lie in the tails of its bands. No energy has vibrations or temperature.", "known_errors": "Against 10 measured levels of dangling bonds at Si and SiC under SiO₂, HSE06 was 0.58 eV off on average (28% of the gap). That failed our check, as it did no better between like cases than predicting no change. On Si its +1/0 levels were on average 0.31 eV too low (28%), and its 0/−1 levels 0.13 eV too high (12%). On SiC those of a C adatom over a second-layer C, which may not be the measured centre, were 2.01 eV too high (62%). Against 46 measured levels of main-group defects in bulk crystals, placed in the middle of such stacks' channels, HSE06 gave a value for 43, and was 0.13 eV off on average (7% of the gap). That missed our marks, but beat predicting no change between like cases. Against 24 measured levels of transition metals placed likewise, HSE06 was 0.18 eV off on average (13% of the gap). That passed our check. Against 9 measured levels in insulators, which are less surely assigned, HSE06 gave a value for 7, and was 0.54 eV off on average (8% of the insulator's calculated gap), mostly too low. That missed our marks, but beat predicting no change between like cases. Against 36 measured valence offsets at insulators, HSE06 was 0.73 eV off on average (36% of their size), mostly too low. That missed our marks, but beat predicting no change between like cases. HSE06's isotropic hyperfine couplings were a median of 22% from 9 measured ones. That missed our marks, but beat predicting no change between like cases. A 4×4 k-mesh moved r²SCAN's formation energies of seven defects by up to 0.03 eV (about 1%) in a stack on Si that is 12 Å wide, and a Si vacancy's by 0.18 eV (about 5%) in one of 11 Å. The search for forms had one round unless the method says two, and it can miss a lower one, above all in a glass. After one round, a harder search put some charge over 0.1 eV lower in r²SCAN in 18 of 70 random defects, by 0.55 eV on average (19% of those formation energies) and up to 1.3. After two, a third round did so in 8 of 50 others, by 0.47 eV on average (23% of those formation energies) and up to 1.0. A state with fewer than two unpaired electrons had our DFT code's light search for lower electronic states, and its standard one lowered none of 180 such states. In 139 defects, VASP's r²SCAN levels on the same structures differed by 0.02 eV on average (0.8% of the first layer's HSE06 gap).", "notes": ["In a cell of twice the area, charge +3, +2 and +1 relaxed to other bonds, which is part of its change there.", "The defect may have further levels in its own layer's wider gap, since a charge whose orbital lies in the bands of amorphous In₃GaZn₂O₈ can't be kept on it here.", "At a level outside the gap of amorphous In₃GaZn₂O₈, one of the two charges would in time give its carrier to those bands. It stays at the defect here, since this thin cell's gap is wider or its own atoms hold it."], "conventions": "Edges, levels and orbitals count from each functional's own valence edge of amorphous In₃GaZn₂O₈, where that layer comes nearest to the defect. A formation energy has the Fermi level there, and exchanges atoms with α-Ga. A solid element has its r²SCAN structure, a dense k-mesh, and no spin unless it's Cr, Mn, Fe, Co or Ni. A hybrid's energy for a metal is a doubtful zero, as the program often warned there of an unstable state, and its search lowered Co and Ni by 0.1 to 0.3 eV an atom. Atoms keep their numbers in the clean stack. The near atoms' places count from the defect's centre, with z across the layers. Each is at its periodic image nearest that, so a bond may cross the cell's edge. An IAO charge is an atom's charge in our DFT code's intrinsic atomic orbitals. A distortion includes any shift of whole layers against each other, which so small a cell can exaggerate.", "band_edges_eV": {"HSE06": {"amorphous In₃GaZn₂O₈": {"valence": 0.0, "conduction": 2.26}, "amorphous HfO₂": {"valence": -0.45, "conduction": 5.1}}, "HISS": {"amorphous In₃GaZn₂O₈": {"valence": 0.0, "conduction": 3.19}, "amorphous HfO₂": {"valence": -0.49, "conduction": 5.86}}, "TASK": {"amorphous In₃GaZn₂O₈": {"valence": 0.0, "conduction": 2.07}, "amorphous HfO₂": {"valence": -0.63, "conduction": 4.69}}, "r²SCAN": {"amorphous In₃GaZn₂O₈": {"valence": 0.0, "conduction": 1.18}, "amorphous HfO₂": {"valence": -0.55, "conduction": 3.9}}}, "lowest held charges as the Fermi level rises through the gap of amorphous In₃GaZn₂O₈": {"HSE06": ["+3"], "HISS": ["+3"], "TASK": ["+3"], "r²SCAN": ["+3"]}, "charge_transition_levels": [{"charges": "+3/+2", "eV": {"HSE06": 3.4, "HISS": 4.02, "TASK": 2.69, "r²SCAN": 2.43}, "against amorphous In₃GaZn₂O₈": {"over the conduction edge": ["HSE06", "HISS", "TASK", "r²SCAN"]}, "in_HSE06": {"both_charges_can_be_the_lowest": false, "mass_weighted_distortion_angstrom_root_u": 8.6, "note": "The two charges differ in their bonds, so the distortion and any relaxation energy include that rebonding, which may have a barrier.", "from the edges of amorphous In₃GaZn₂O₈, eV": {"over_valence": 3.4, "under_conduction": -1.13}, "from the edges of amorphous HfO₂, eV": {"over_valence": 3.85, "under_conduction": 1.71}, "at the fixed atoms of charge +2": {"vertical_level_eV": 1.11, "relaxation_energy_eV": 2.29}, "eV in a cell of twice the area": 3.33}}, {"charges": "+3/+1", "eV": {"HSE06": 2.84, "HISS": 3.43, "TASK": 2.2, "r²SCAN": 1.93}, "against amorphous In₃GaZn₂O₈": {"over the conduction edge": ["HSE06", "HISS", "TASK", "r²SCAN"]}, "in_HSE06": {"both_charges_can_be_the_lowest": true, "mass_weighted_distortion_angstrom_root_u": 14.0, "note": "The two charges differ in their bonds, so the distortion and any relaxation energy include that rebonding, which may have a barrier.", "from the edges of amorphous In₃GaZn₂O₈, eV": {"over_valence": 2.84, "under_conduction": -0.57}, "from the edges of amorphous HfO₂, eV": {"over_valence": 3.29, "under_conduction": 2.27}, "eV in a cell of twice the area": 2.78}}, {"charges": "+2/+1", "eV": {"HSE06": 2.27, "HISS": 2.84, "TASK": 1.71, "r²SCAN": 1.44}, "against amorphous In₃GaZn₂O₈": {"over the conduction edge": ["HSE06", "r²SCAN"], "in the gap": ["HISS", "TASK"]}, "in_HSE06": {"both_charges_can_be_the_lowest": false, "mass_weighted_distortion_angstrom_root_u": 6.6, "note": "The two charges differ in their bonds, so the distortion and any relaxation energy include that rebonding, which may have a barrier.", "from the edges of amorphous In₃GaZn₂O₈, eV": {"over_valence": 2.27, "under_conduction": -0.01}, "from the edges of amorphous HfO₂, eV": {"over_valence": 2.72, "under_conduction": 2.83}, "at the fixed atoms of charge +1": {"vertical_level_eV": 0.8, "relaxation_energy_eV": 1.47}, "eV in a cell of twice the area": 2.23}}], "U = E(q+1) + E(q−1) − 2E(q), in eV, by q": {"+2": {"HSE06": -1.12, "HISS": -1.18, "TASK": -0.98, "r²SCAN": -0.99}}, "charge_states": [{"charge": "+3", "formation_energy_eV": {"HSE06": -7.19, "HISS": -8.88, "r²SCAN": -4.71}, "in_HSE06": {"net_spin_moment_mu_B": 0, "atoms": [{"atom": "Ga261", "bonds_angstrom": {"O198": 1.886, "O221": 1.899, "O187": 1.945, "O201": 1.971, "O131": 1.99}, "iao_charge": 0.99}, {"atom": "In5", "bonds_angstrom": {"O250": 2.02, "O105": 2.05, "O249": 2.071, "O260": 2.363, "O218": 2.473}, "iao_charge": 1.2, "iao_charge_in_the_clean_stack": 1.2}, {"atom": "O191", "bonds_angstrom": {"Ga11": 1.832, "Zn41": 1.96, "In26": 2.231}, "bond_angles_degrees": [103.1, 108.7, 121.4], "iao_charge": -0.93, "iao_charge_in_the_clean_stack": -0.92}, {"atom": "O195", "bonds_angstrom": {"In2": 2.115, "Hf143": 2.136, "In15": 2.158, "Hf144": 2.479}, "bond_angles_degrees": [84.8, 91.9, 95.1, 102.6, 115.7, 141.6], "iao_charge": -0.82, "iao_charge_in_the_clean_stack": -0.85}, {"atom": "O140", "bonds_angstrom": {"Hf159": 2.061, "Hf154": 2.119, "Hf165": 2.14}, "bond_angles_degrees": [110.0, 110.8, 111.0], "iao_charge": -0.78, "iao_charge_in_the_clean_stack": -0.8}, {"atom": "Hf179", "bonds_angstrom": {"O128": 2.049, "O190": 2.075, "O193": 2.118, "O127": 2.15, "O129": 2.211, "O97": 2.306, "O187": 2.406}, "iao_charge": 1.58, "iao_charge_in_the_clean_stack": 1.58}, {"atom": "Hf173", "bonds_angstrom": {"O136": 1.942, "O210": 2.051, "O243": 2.146, "O229": 2.172, "O139": 2.23, "O89": 2.255, "O64": 2.58}, "iao_charge": 1.53, "iao_charge_in_the_clean_stack": 1.53}, {"atom": "O201", "bonds_angstrom": {"Ga261": 1.971, "Hf174": 2.252, "Hf172": 2.349, "Hf167": 2.425}, "bond_angles_degrees": [84.9, 97.1, 99.3, 112.7, 121.2, 130.8], "iao_charge": -0.85, "iao_charge_in_the_clean_stack": -0.81}], "new_bonds_angstrom": {"In5–O260": 2.36, "O131–Ga261": 1.99, "Hf144–O195": 2.48, "O187–Ga261": 1.95, "O198–Ga261": 1.89, "O201–Ga261": 1.97, "O221–Ga261": 1.9}, "broken_bonds_angstrom": {"In5–O191": 2.6, "In5–O195": 3.35, "O140–Hf179": 2.94, "Hf173–O201": 3.14}, "largest_move_of_a_host_atom_angstrom": {"within 5 Å": 0.71, "beyond": 0.63}, "included_correction_for_periodic_images_eV": 0.33, "near_atoms_angstrom": {"Ga261": [0.03, -0.1, 0.91], "O201": [0.14, -1.69, -0.25], "O198": [0.73, 1.6, 0.5], "O187": [-1.89, -0.43, 0.88], "O221": [1.71, -0.76, 1.5], "O131": [-0.48, 0.75, 2.63], "O130": [0.07, -0.42, -2.85], "O129": [-1.96, 2.1, -0.65], "O117": [2.66, -0.2, -1.38], "Hf143": [-1.2, 1.24, -2.54], "Hf174": [1.53, -1.75, -2.02], "Hf172": [-2.1, -2.36, -0.03], "O84": [0.6, 2.21, -2.18], "Hf164": [3.12, 0.28, 0.54], "Hf159": [-0.68, 2.71, 1.69], "O128": [-2.72, 0.04, -1.95], "Hf167": [1.07, -2.78, 1.71], "Hf179": [-3.65, 0.74, -0.26], "Hf165": [-2.68, 0.16, 2.86], "O243": [-0.76, -3.8, 0.78], "O140": [-2.62, 2.16, 2.09], "O89": [-1.68, -3.44, -1.61], "O97": [-3.99, -1.54, -0.2], "O64": [0.25, 4.24, 0.63], "O210": [1.0, -3.78, -2.5], "Ga11": [0.75, -0.6, -4.6], "O139": [1.73, -4.38, 0.45], "O127": [-4.45, 0.25, 1.68], "Zn41": [1.57, 2.29, -3.91], "Hf173": [0.04, -4.75, -0.97], "O195": [-2.01, 0.71, -4.44], "O136": [-1.15, 4.85, -1.59], "O190": [-4.54, 2.6, -0.43], "O229": [1.58, 4.91, -1.71], "Hf144": [-4.16, -0.14, -3.53], "O193": [-5.21, 0.25, -1.62], "O191": [1.09, 1.04, -5.34], "Hf154": [-3.52, 3.52, 3.45], "In2": [-2.17, -0.92, -5.78], "In15": [-2.93, 2.55, -5.09], "O250": [-0.71, 3.4, -6.29], "In26": [2.72, 1.32, -6.83], "In5": [-0.52, 1.65, -7.28], "O249": [-1.55, -0.11, -7.64], "O218": [-2.93, 2.19, -7.13], "O105": [1.08, 0.66, -8.08], "O260": [-1.26, 2.39, -9.4]}}, "change of HSE06's formation energy in a cell of twice the area, eV": 0.14, "higher_forms_without_the_electronic_search": {"r²SCAN": [{"eV_higher": 0.32, "net_spin_moment_mu_B": 0, "new_bonds_angstrom": {"O87–Hf158": 2.07, "O92–Hf180": 2.22, "O106–Hf158": 2.26, "Hf142–O199": 2.07, "Hf158–O200": 2.19, "O194–Ga261": 2.01, "O223–Ga261": 1.79, "O226–Ga261": 1.81, "O258–Ga261": 1.83}, "broken_bonds_angstrom": {"Hf158–O223": 4.27, "Hf158–O226": 3.79, "Hf158–O258": 3.29, "Hf159–O199": 3.73, "Hf178–O252": 2.95}}]}}, {"charge": "+2", "formation_energy_eV": {"HSE06": -3.79, "HISS": -4.87, "r²SCAN": -2.28}, "in_HSE06": {"net_spin_moment_mu_B": 1, "atoms": [{"atom": "Ga261", "bonds_angstrom": {"O221": 1.953, "O187": 1.994, "O198": 2.009, "O201": 2.104, "Hf143": 3.194}, "iao_charge": 0.65}, {"atom": "In5", "bonds_angstrom": {"O250": 2.013, "O105": 2.057, "O249": 2.067, "O191": 2.409}, "bond_angles_degrees": [75.1, 84.6, 87.4, 108.0, 133.5, 141.9], "iao_charge": 1.2, "iao_charge_in_the_clean_stack": 1.2}, {"atom": "O195", "bonds_angstrom": {"In2": 2.119, "In15": 2.156, "Hf143": 2.18, "Hf144": 2.481}, "bond_angles_degrees": [84.7, 91.5, 95.0, 103.4, 116.4, 140.2], "iao_charge": -0.83, "iao_charge_in_the_clean_stack": -0.85}], "new_bonds_angstrom": {"Hf143–Ga261": 3.19, "Hf144–O195": 2.48, "O187–Ga261": 1.99, "O198–Ga261": 2.01, "O201–Ga261": 2.1, "O221–Ga261": 1.95}, "broken_bonds_angstrom": {"In5–O195": 3.26}, "largest_move_of_a_host_atom_angstrom": {"within 5 Å": 0.37, "beyond": 0.49}, "hirshfeld_spins": {"Ga261": 0.39, "Hf143": 0.14, "O198": 0.09, "O201": 0.07}, "hyperfine_couplings_MHz": [{"atom": "Ga261", "isotope": "Ga-69", "isotropic": 4071.6, "principal_values": [4002.1, 4004.6, 4208.0]}, {"atom": "O198", "isotope": "O-17", "isotropic": -80.3, "principal_values": [-108.0, -66.7, -66.2]}, {"atom": "O187", "isotope": "O-17", "isotropic": -67.4, "principal_values": [-88.4, -57.1, -56.6]}, {"atom": "O201", "isotope": "O-17", "isotropic": -57.2, "principal_values": [-80.8, -45.6, -45.3]}], "localised_orbitals": [{"eV": 1.56, "spin": "up", "filling": 1.0, "share_on_the_near_atoms": 0.89, "largest_shares": {"Ga261": 0.39, "O198": 0.1, "Hf143": 0.09, "O201": 0.08}}, {"eV": 3.7, "spin": "down", "filling": 0.0, "share_on_the_near_atoms": 0.46, "largest_shares": {"Ga261": 0.2, "Hf143": 0.05, "O198": 0.05, "O187": 0.04}}], "included_correction_for_periodic_images_eV": 0.14, "near_atoms_angstrom": {"Ga261": [0.0, -0.09, 0.23], "O198": [0.86, 1.69, 0.6], "O187": [-1.81, -0.55, 0.91], "O221": [1.51, -0.73, 1.29], "O201": [0.26, -2.06, -0.47], "O129": [-1.95, 2.11, -0.61], "O130": [0.1, -0.44, -2.92], "Hf143": [-1.15, 1.19, -2.46], "O131": [-0.56, 0.88, 2.8], "O117": [2.67, -0.21, -1.42], "Hf164": [3.03, 0.31, 0.51], "O84": [0.62, 2.23, -2.14], "Hf174": [1.59, -1.79, -2.11], "Hf159": [-0.64, 2.64, 1.75], "Hf172": [-2.2, -2.41, -0.01], "O128": [-2.73, 0.04, -1.92], "Hf167": [0.99, -2.72, 1.67], "O195": [-2.0, 0.71, -4.41], "Hf144": [-4.15, -0.13, -3.51], "O191": [1.07, 1.07, -5.37], "In2": [-2.16, -0.92, -5.75], "In15": [-2.91, 2.56, -5.03], "O250": [-0.68, 3.42, -6.28], "In5": [-0.47, 1.62, -7.14], "O249": [-1.53, -0.09, -7.62], "O105": [1.1, 0.66, -8.07]}}, "change of HSE06's formation energy in a cell of twice the area, eV": 0.07, "higher_forms_without_the_electronic_search": {"r²SCAN": [{"eV_higher": 0.04, "net_spin_moment_mu_B": 1, "new_bonds_angstrom": {"In5–O260": 2.42, "O131–Ga261": 2.13, "Hf144–O195": 2.48, "O187–Ga261": 2.04, "O198–Ga261": 1.98, "O221–Ga261": 1.92}, "broken_bonds_angstrom": {"In5–O195": 3.33}}, {"eV_higher": 1.91, "net_spin_moment_mu_B": 1, "new_bonds_angstrom": {"Hf165–Ga261": 2.63, "O223–Ga261": 2.05, "O226–Ga261": 1.86, "O243–Ga261": 2.04, "O254–Ga261": 1.94}, "broken_bonds_angstrom": {"Hf173–O243": 3.06}}]}}, {"charge": "+1", "formation_energy_eV": {"HSE06": -1.52, "HISS": -2.03, "r²SCAN": -0.84}, "in_HSE06": {"net_spin_moment_mu_B": 0, "atoms": [{"atom": "Ga261", "bonds_angstrom": {"O221": 2.019, "O198": 2.126, "O187": 2.293, "Hf143": 2.868}, "bond_angles_degrees": [77.3, 96.0, 97.7, 105.9, 119.0, 155.8], "iao_charge": 0.33}, {"atom": "In5", "bonds_angstrom": {"O250": 2.011, "O105": 2.062, "O249": 2.065, "O191": 2.348}, "bond_angles_degrees": [75.7, 84.7, 88.8, 110.0, 133.1, 141.8], "iao_charge": 1.19, "iao_charge_in_the_clean_stack": 1.2}, {"atom": "O195", "bonds_angstrom": {"In2": 2.118, "In15": 2.15, "Hf143": 2.216, "Hf144": 2.493}, "bond_angles_degrees": [84.8, 90.9, 94.8, 104.8, 116.8, 138.4], "iao_charge": -0.83, "iao_charge_in_the_clean_stack": -0.85}], "new_bonds_angstrom": {"Hf143–Ga261": 2.87, "Hf144–O195": 2.49, "O187–Ga261": 2.29, "O198–Ga261": 2.13, "O221–Ga261": 2.02}, "broken_bonds_angstrom": {"In5–O195": 3.23}, "largest_move_of_a_host_atom_angstrom": {"within 5 Å": 0.47, "beyond": 0.43}, "localised_orbitals": [{"eV": 1.22, "spin": "both", "filling": 1.0, "share_on_the_near_atoms": 0.89, "largest_shares": {"Ga261": 0.41, "Hf143": 0.08, "O198": 0.08, "O187": 0.08}}], "included_correction_for_periodic_images_eV": 0.02, "near_atoms_angstrom": {"Ga261": [0.0, 0.0, 0.0], "O221": [1.44, -0.73, 1.21], "O198": [0.99, 1.76, 0.67], "O187": [-1.99, -0.59, 0.97], "O201": [0.53, -2.36, -0.54], "Hf143": [-1.07, 1.15, -2.4], "O129": [-1.85, 2.18, -0.47], "O131": [-0.62, 0.9, 2.8], "O130": [0.15, -0.46, -2.98], "Hf164": [2.97, 0.33, 0.48], "O117": [2.74, -0.24, -1.47], "O84": [0.67, 2.25, -2.12], "Hf159": [-0.69, 2.61, 1.66], "Hf174": [1.65, -1.81, -2.17], "Hf167": [0.99, -2.71, 1.62], "O128": [-2.74, 0.11, -1.87], "Hf172": [-2.31, -2.4, 0.05], "O195": [-1.97, 0.72, -4.38], "Hf144": [-4.13, -0.1, -3.46], "O191": [1.09, 1.09, -5.38], "In2": [-2.14, -0.91, -5.72], "In15": [-2.88, 2.57, -4.98], "O250": [-0.65, 3.44, -6.28], "In5": [-0.44, 1.61, -7.09], "O249": [-1.53, -0.07, -7.6], "O105": [1.11, 0.67, -8.07]}}, "change of HSE06's formation energy in a cell of twice the area, eV": 0.03, "higher_forms_without_the_electronic_search": {"r²SCAN": [{"eV_higher": 1.39, "net_spin_moment_mu_B": 0, "new_bonds_angstrom": {"Hf165–Ga261": 2.57, "Hf172–Ga261": 2.87, "O223–Ga261": 2.07, "O226–Ga261": 1.85, "O254–Ga261": 2.09}}]}}], "charges_tried_and_not_held": {"r²SCAN": {"0": "an electron lay in the stack's own empty states, wholly or in part"}}, "agreement_of_the_functionals": {"formation_energies_of_one_sign": "3 of 3"}, "run_times": ["r²SCAN relaxation in our DFT code, 12 runs (260 to 261 atoms): 135 to 1,438 s each on 16 vCPUs (AMD EPYC, AMD EPYC 9755, Intel Xeon).", "search of the defect's forms with the learned potential PET-MAD, 2 runs (261 atoms): 354 to 466 s each on 16 vCPUs (AMD EPYC, Intel Xeon).", "r²SCAN single point with a search for lower states in our DFT code, 4 runs (260 to 261 atoms): 209 to 341 s each on 32 vCPUs (AMD EPYC, Intel Xeon).", "r²SCAN rough single points on the proposed forms in our DFT code, 4 runs (261 atoms): 108 to 270 s each on 16 vCPUs (AMD EPYC, Intel Xeon 6975P-C).", "relaxations with a learned potential, and not DFT, 6 runs (261 atoms): 4 to 17 s each on one shared H100.", "r²SCAN relaxation in our DFT code, 5 runs (260 to 261 atoms): 17 to 46 s each on one H100.", "HSE06 relaxation in our DFT code (260 atoms): 35 s on one H200.", "HSE06 single point with a search for lower states in our DFT code (260 atoms): 1,199 s on 32 vCPUs (AMD EPYC).", "HSE06 relaxation in our DFT code, 8 runs (261 to 521 atoms): 26 to 165 s each on one H100.", "HSE06 single point with a search for lower states in our DFT code, 5 runs (261 atoms): 60 to 75 s each on one H100.", "HISS single point with a search for lower states in our DFT code, 3 runs (261 atoms): 72 to 87 s each on one H100.", "HISS single point with a search for lower states in our DFT code (260 atoms): 1,479 s on 32 vCPUs (AMD EPYC).", "TASK single point with a search for lower states in our DFT code, 3 runs (261 atoms): 19 to 31 s each on one H100.", "TASK single point with a search for lower states in our DFT code (260 atoms): 177 s on 32 vCPUs (AMD EPYC)."]}